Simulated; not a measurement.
{"series": "on hydroxylated rutile SnO₂(110), with 4.7 terminal OH and 4.7 bridging OH per nm²: Sn(tBu)(NMe₂)₃ binds at O–H and loses L as HL", "what_changes": "which ligand L reacts", "about": "These values are gathered from the members' own records, and the series may have further members that aren't given here. A pair of members is compared in the methods that have both. The methods disagree on it if two put it in opposite orders, each by more than any stated margin, and it's otherwise too close to tell if one is within that margin. Signs are counted likewise. A percentage is null where the mean size is within the margin. Agreement between methods doesn't show that they're right.", "quantities": [{"quantity": "the adsorption energy, in eV", "methods_and_checks": ["Plane-wave PAW DFT on slabs in the DFT code, with no zero-point terms. A learned potential proposed the structures, r²SCAN+rVV10 converged them, and any other method is a single point on those. This sort of step missed our check against measurements. Against 4 measured apparent activation energies, of silanes with silica's OH and of water with Al–CH₃, with zero-point terms added, r²SCAN+rVV10 was off by 0.27 eV on average (31% of their mean size), and too low in 2. On the same structures the error was 0.26 eV (30%) in HSE06-D3(BJ), 0.28 eV (33%) in rev-vdW-DF2, 0.48 eV (56%) in RPBE. Of 5 differences over 0.3 eV between those cases, r²SCAN+rVV10 had the right sign in 3, and was off by 0.45 eV (55%) on average. One reference was measured in supercritical CO₂, and one is our slope through two measured rates. No barrier of a metal precursor, or on a nitride, was checked. As a rough test of energies, one molecule's ligand exchanges in r²SCAN+rVV10 released this share of a whole cycle's measured heat, which includes the film's condensation: 72% for Al₂O₃. RPBE has no dispersion term, so can put a state that dispersion binds, as it does a large adsorbed molecule, far too high. The methods' agreement is therefore also counted without it."], "members": [{"member": "NMe₂", "r²SCAN+rVV10": -1.08, "HSE06-D3(BJ)": -1.09, "rev-vdW-DF2": -0.97, "RPBE": 0.42}, {"member": "tBu", "note": "Its own record lists a doubt.", "r²SCAN+rVV10": -1.07, "HSE06-D3(BJ)": -1.1, "rev-vdW-DF2": -0.96, "RPBE": 0.46}], "agreement": {"margin": 0.03, "all methods but RPBE": {"on_each_member's_sign": {"agree": 2, "disagree": 0}, "on_each_pair's_order": {"agree": 0, "disagree": 0, "too_close_to_tell": 1}}, "all methods": {"on_each_member's_sign": {"agree": 0, "disagree": 2}, "on_each_pair's_order": {"agree": 0, "disagree": 0, "too_close_to_tell": 1}}, "HSE06-D3(BJ) against r²SCAN+rVV10": {"on_each_member's_sign": {"agree": 2, "disagree": 0}, "on_each_pair's_order": {"agree": 0, "disagree": 0, "too_close_to_tell": 1}, "mean_difference": -0.02, "mean_absolute_difference_as_percent_of_the_mean_size": 1.9, "mean_absolute_difference_in_changes_between_members_as_percent_of_their_mean_size": null}, "rev-vdW-DF2 against r²SCAN+rVV10": {"on_each_member's_sign": {"agree": 2, "disagree": 0}, "on_each_pair's_order": {"agree": 0, "disagree": 0, "too_close_to_tell": 1}, "mean_difference": 0.11, "mean_absolute_difference_as_percent_of_the_mean_size": 10.2, "mean_absolute_difference_in_changes_between_members_as_percent_of_their_mean_size": null}, "RPBE against r²SCAN+rVV10": {"on_each_member's_sign": {"agree": 0, "disagree": 2}, "on_each_pair's_order": {"agree": 0, "disagree": 0, "too_close_to_tell": 1}, "mean_difference": 1.52, "mean_absolute_difference_as_percent_of_the_mean_size": 140.9, "mean_absolute_difference_in_changes_between_members_as_percent_of_their_mean_size": null}}}, {"quantity": "the reaction energy, in eV", "methods_and_checks": ["Plane-wave PAW DFT on slabs in the DFT code, with no zero-point terms. A learned potential proposed the structures, r²SCAN+rVV10 converged them, and any other method is a single point on those. This sort of step missed our check against measurements. Against 4 measured apparent activation energies, of silanes with silica's OH and of water with Al–CH₃, with zero-point terms added, r²SCAN+rVV10 was off by 0.27 eV on average (31% of their mean size), and too low in 2. On the same structures the error was 0.26 eV (30%) in HSE06-D3(BJ), 0.28 eV (33%) in rev-vdW-DF2, 0.48 eV (56%) in RPBE. Of 5 differences over 0.3 eV between those cases, r²SCAN+rVV10 had the right sign in 3, and was off by 0.45 eV (55%) on average. One reference was measured in supercritical CO₂, and one is our slope through two measured rates. No barrier of a metal precursor, or on a nitride, was checked. As a rough test of energies, one molecule's ligand exchanges in r²SCAN+rVV10 released this share of a whole cycle's measured heat, which includes the film's condensation: 72% for Al₂O₃. RPBE has no dispersion term, so can put a state that dispersion binds, as it does a large adsorbed molecule, far too high. The methods' agreement is therefore also counted without it."], "members": [{"member": "NMe₂", "r²SCAN+rVV10": -1.27, "HSE06-D3(BJ)": -1.34, "rev-vdW-DF2": -1.12, "RPBE": -0.01}, {"member": "tBu", "note": "Its own record lists a doubt. In RPBE another of its products lies lower.", "HSE06-D3(BJ)": -1.5, "rev-vdW-DF2": -1.3, "RPBE": 0.03}]}]}